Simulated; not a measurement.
{"formula": "SmScHgTl", "space_group": "F-43m", "property": "vacancy", "of": {"defect": "Hg vacancy", "charge": 0}, "method": {"name": "r²SCAN supercell, relaxed in a fixed cell", "program": "our DFT code", "known_error": "In 25 pure metals the vacancy's energy was 0.3 eV from the measured one on average and up to 1.1 eV off; no alloy or metallic compound was checked, and of magnetic compounds only two oxides, whose O vacancies were 0.3 and 0.9 eV too high."}, "notes": ["It is in a ferromagnetic supercell of 48 atoms that repeats every 10.4 Å.", "The 4f electrons of Sm are held in the core, so their moments are left out, and their number can't change beside a vacancy.", "In the compound the chemical potential of Hg is at most its element's, and wherever it is lower, the vacancy costs less by as much.", "The values leave out spin–orbit coupling.", "The remaining notes are on the crystal's structure and ground state.", "Sm is calculated as trivalent, with its 4f electrons held in the core, so their moment and levels are left out. Its PAW file is pslibrary's, regenerated with an added f projector that was set by agreement with VASP.", "The ground state's values with spin–orbit coupling are our DFT code's without it, plus the changes that VASP finds in r²SCAN, since our DFT code can't add it with our PAW files that hold 4f electrons in the core.", "r²SCAN can give a metal moments that are too large, or that the real one lacks, and can choose the wrong order."], "structure": {"cell": {"a": 7.364}, "sites": [["Sm", "4a", 0, 0, 0], ["Sc", "4b", 0.5, 0.5, 0.5], ["Hg", "4c", 0.25, 0.25, 0.25], ["Tl", "4d", 0.75, 0.75, 0.75]], "relaxed_in": "r²SCAN", "starting_structure": "a calculated one from the Alexandria database"}, "values": {"formation_energy_with_its_atom_put_in_its_element_eV": 1.4, "the_same_with_no_atom_moved_eV": 1.46, "element_as": "solid Hg (space group R-3m)", "change_of_net_moment_without_4f_moments_muB": 0.1}, "ground_state": {"method": "r²SCAN", "program": "our DFT code", "energy_above_hull_meV_per_atom": 38, "magnetic_order_without_4f_moments": "ferromagnetic"}, "notes_on_the_results": {"notes": ["Relaxing moves the nearest atoms: 4 Sm by 0.05 Å inwards on average; 4 Sc by 0.03 Å outwards; 6 Tl by 0.06 Å inwards.", "A learned potential (PET-OMat) gave DFT its first guess, and found no other low minimum by pushing the atoms around this vacancy."]}, "run_times": {"this_property": ["The learned potential PET-OMat, relaxations of a supercell with a vacancy (47 atoms, 1 defect position): 23 s on 16 vCPUs (AMD EPYC).", "Our DFT code, r²SCAN relaxation in a fixed cell, 2 runs (18 k-points, spin-polarised): 98 s (48 atoms, 3 steps) and 2.1 min (47 atoms, 4 steps) on 16 vCPUs (Intel Xeon).", "Our DFT code, r²SCAN single point, 2 runs (4 atoms, spin-polarised): 20 s (6×6×6 k-mesh) and 56 s (12×12×12 k-mesh) on 4 vCPUs (Intel Xeon).", "Our DFT code, r²SCAN single point, 2 runs (47 atoms, spin-polarised): 91 s (18 k-points) and 2.7 min (144 k-points) on 16 vCPUs.", "Together these used 2.3 vCPU-hours.", "Its runs, timed or not, include those on the perfect crystal, but not any shared ones behind its element's energy."]}}